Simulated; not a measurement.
{"formula": "LaRh2In", "space_group": "P4/mmm", "property": "Bader charges", "method": {"name": "r²SCAN, with Bader's analysis of the density", "program": "our DFT code", "known_error": "In our tests on over 100 crystals, our DFT code's and VASP's mean charges of an element differed by 0.01 e in the median, and by about 0.3 e at most, in perchlorates, where our DFT code's match a calculation with all the electrons."}, "notes": ["A Bader charge is not an oxidation state: in a salt it's usually smaller, and in an alloy it also counts how the atoms share the space.", "Our own script averages the atoms' charges, and gives any maximum of the density on a bond between two like atoms of a non-metal or metalloid to those atoms.", "Electrons between the atoms, as in an electride, count as an atom's unless the density has a maximum there."], "structure": {"cell": {"a": 4.617, "c": 3.642}, "sites": [["La", "1a", 0, 0, 0], ["Rh", "2e", 0, 0.5, 0.5], ["In", "1c", 0.5, 0.5, 0]], "relaxed_in": "r²SCAN", "starting_structure": "a calculated one from the Alexandria database"}, "values": {"mean_charges_e": {"La": 1.33, "Rh": -0.81, "In": 0.28}, "mean_basin_volumes_Å3": {"La": 18.5, "Rh": 20.3, "In": 18.5}}, "ground_state": {"method": "r²SCAN", "program": "our DFT code", "energy_above_hull_meV_per_atom": 88, "magnetic_order": "none"}, "run_times": {"this_property": ["Our DFT code, r²SCAN single point with Bader charges (4 atoms, 2,600 k-points): 17 s on 4 vCPUs (AMD EPYC)."]}}